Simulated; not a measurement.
{"formula": "Sr2Mg2Pt", "space_group": "C2/c", "property": "Bader charges", "method": {"name": "r²SCAN, with Bader's analysis of the density", "program": "our DFT code", "known_error": "In our tests on over 100 crystals, our DFT code's and VASP's mean charges of an element differed by 0.01 e in the median, and by about 0.3 e at most, in perchlorates, where our DFT code's match a calculation with all the electrons."}, "notes": ["A Bader charge is not an oxidation state: in a salt it's usually smaller, and in an alloy it also counts how the atoms share the space.", "Our own script averages the atoms' charges, and gives any maximum of the density on a bond between two like atoms of a non-metal or metalloid to those atoms.", "Electrons between the atoms, as in an electride, count as an atom's unless the density has a maximum there.", "The values leave out spin–orbit coupling."], "structure": {"cell": {"a": 12.556, "b": 6.756, "c": 7.265, "beta": 106.66}, "sites": [["Sr", "8f", 0.1468, 0.0779, 0.1318], ["Mg", "8f", 0.098, 0.4136, 0.4742], ["Pt", "4e", 0, 0.7169, 0.25]], "relaxed_in": "r²SCAN", "starting_structure": "a calculated one from the Alexandria database"}, "values": {"mean_charges_e": {"Sr": 1.19, "Mg": 0.47, "Pt": -3.33}, "mean_basin_volumes_Å3": {"Sr": 23.9, "Mg": 22.9, "Pt": 54.1}}, "ground_state": {"method": "r²SCAN", "program": "our DFT code", "energy_above_hull_meV_per_atom": 91, "magnetic_order": "none"}, "run_times": {"this_property": ["Our DFT code, r²SCAN single point with Bader charges (10 atoms, 300 k-points): 11 s on 16 vCPUs (AMD EPYC)."]}}